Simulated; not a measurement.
{"film": "W", "face": "W(110)", "precursor": "W(C6H6)2", "co_reactants": ["H2O"], "abbreviations": {"C6H6": "benzene, C6H6"}, "about": "A calculated cycle of thermal atomic layer deposition (ALD), in growth on one face of the film itself, so it says nothing of nucleation on another material. Its values are calculated, and use a measurement only where they say so. The precursor and the process may never have been tried, and volatility wasn't calculated. * marks an adsorbed species, (g) a gas and (s) a solid. Formulas show which atoms are joined, and no multiple bonds.", "caveat": "In rev-vdW-DF2's tests of this slab with Cl, CO and an adatom, a finer k-mesh than the energies' moved an energy of adsorption by up to 0.04 eV (2.1%), a wider cell (where the site was the same) by 0.010 eV (0.5%), and more held layers by 0.02 eV (0.8%), where the percentages are of those energies' mean size.", "series": ["Thermal ALD on W(110) with H2O, in which the metal's precursor changes", "Thermal ALD on W(110) from W(C6H6)2, in which the co-reactant changes", "Thermal ALD from W(C6H6)2 and H2O, in which the film or its face changes"], "conditions": "W(C6H6)2 at 10 Pa for 2 s, then H2O at 100 Pa for 10 s, each followed by 5 s in vacuum.", "method": {"slab": "The slab was cut from the crystal at rev-vdW-DF2's lattice (a = 3.172 Å), and is 6.7 Å thick, with its lowest 50% of atoms held.", "dft": "Plane-wave PAW DFT in our DFT code. Each adsorbed fragment and each step was calculated alone on a slab about 11 to 14 Å wide. Learned potentials proposed poses and paths, and rev-vdW-DF2 gave the structures and the adsorbates' harmonic vibrations. r²SCAN+rVV10, optB88-vdW and RPBE are single points on those. optB88-vdW is close kin to rev-vdW-DF2, so their agreement shows little. RPBE has no dispersion, and can leave a molecule unbound on those structures, which acts as a false barrier to its landing, so its kinetics means little for bulky precursors.", "network": "The steps were listed by rule: the loss of each ligand, the scissions of small fragments, chosen transfers of H and of ligands, and the ways to volatile products. A step outside that list may be faster. A metal complex or silane that any of our cycles doses is taken only in the pose in which it lands, even where a step makes it on the face. Some have a form that is lower by 0.2 to about 2 eV, so such a step can be far too slow. A larger ligand breaks down only by the one or two routes that a rough search with the learned potential PET-MAD found easiest, and takes H in one order. That choice matters: for one Ru precursor, adding other cycles' carbon fragments cut the growth 7 to 600 times, and the precursor's own deposition thousands of times.", "rates": "Harmonic transition-state theory, on the adsorbates' own modes less a saddle's lowest, with those under 50 cm⁻¹ raised to that, and ideal gases with their full entropy. There's no tunnelling, and equivalent paths count once. Diffusion and a molecule's landing in its adsorbed state are assumed to have no barrier. An atom joins or leaves a solid, with no barrier, as a bare adatom. On a flat face a lone one usually lies well above the solid, so the last ligand may leave more easily at a real step or island. A metal atom can also do so with one of the face's O, as at a kink, and in a further run with one halogen. Either can give etching, which may or may not be real. Where DFT's layers of a compound film's own elements, or of Al or Zn, gather into islands, atoms also pass straight between those and the solids, which can speed etching as well as growth, though a step's values are a lone adatom's. Other atoms first have to leave theirs.", "simulation": "Our own mean-field rate equations, with 15 sites a nm² and nothing fitted to measurements, ran from the clean face for up to 100 cycles. Residues can go on building up for thousands, so even a growth that isn't marked as still changing may later fall, or stop. By-products never return, one with a metal, Si or B but no C or H leaves no faster than its vapour pressure in that functional allows (where it isn't also a reactant, and the calculated solids and 100 Pa of O2 can make it up; RPBE's is often many powers of ten above the others', and can give false etching), and the face keeps its structure. In a cycle, residues stay on top and block the face, and a solid that their chemical potentials favour is only noted. The precursor was also run by itself, on the steps that all its cycles on this face share, and once more with its metal's carbides, nitrides, oxides and phosphides free to grow and one atomic layer of the film within reach. Any carbon of its own can also become graphite, with no barrier, in a third such run, and in no other. In those three its own O, and its N except on a nitride, are crowded as its other fragments are. No other solid has a surface of its own, so the model can miss the growth of an oxide that ends a real window. The cycles ended sooner only where they repeated exactly, or were very slow to integrate. Any others are marked as still changing if their deposit varied by over 5% plus 0.005 atoms a nm² in the last 30, unless they swing. A swing's mean can depend on the time steps. Bare foreign adatoms that are under 1e-20 a site name no solid, unless the face also holds islands of them, or bare carbon chains.", "crowding": "A fragment's binding weakens as in DFT's layers of it, or of one with the same two or more atoms other than H, and steeply beyond the densest, which a small cell can make too sharp for a large ligand. Any other, and NH3, is raised by the layer's spreading pressure times its van der Waals footprint, and if it's volatile by at most its binding. Any attraction in DFT's layers is left out, unless single atoms gather into islands. A gas with a calculated vapour pressure counts as volatile above 1e-4 Pa, a sharp switch that can itself start or stop the growth. Only this cycle's own layers lend their curves, so another cycle on this face may crowd the same fragment differently. A molecule that may lie on top of the layer takes almost no room, so one that evaporates slowly can pile up past a layer. A metal complex's saddle is raised as its reactants are, and any other by the mean of its two sides. There are no hydrogen bonds between unlike species, so NH3 and H2O are hindered too much. In 5678 of our rev-vdW-DF2 calculations of a fragment or a saddle in a layer of another, made after this rule was chosen, the mean rise was 0.52 eV, and 0.80 eV by this rule, whose mean error was 0.50 eV (77% of the rises' mean size). 40% of those layers were of O, CO, Cl or F, and 75% on pure metals. A full layer can jam, since a step's products need their whole size in it, which can give a false lack of growth. Growth can be very sensitive to those sizes: making one residue 7% smaller cut one cycle's a hundredfold, and giving fragments that differ only in H their own sizes, in place of one, moved some onsets by over 200 K, in several functionals alike. The model also assumes that H crowds only H, that bare metal atoms crowd only each other, that a co-reactant's own O, N, halogen, Si, B, Al or Zn species crowd only each other (but for O beside a halide or oxide precursor), and that all the rest crowd each other. In DFT's layers those groups do crowd each other. The assumption stands in for a real layer's defects and for reactions on top of it, so the groups' amounts can add up to more than a real face holds. One further run has a single group. Where a layer was calculated in two cells, and its lone fragment binds more strongly in the wider one than in the narrower, that gain is left out, as is any smaller repulsion."}, "checks_against_measurements": ["This model missed our pass mark against published processes (70% of each outcome right, and temperatures within 50 K, better than guessing their median and 75% in order). So did an earlier version, whose cases guided its changes. It ran at its own doses, on flat faces, and is fitted to no case, but wasn't built blind to any. Growth counted, self-limited or not, at any temperature that the paper tried, unless one foreign solid stayed favoured. The figures are rev-vdW-DF2's. Its new cases are too few for a pass. Of 6 processes that grew the metal, it grew it in 3, but all of those are just old cases with one more dose. In 6 that grew an oxide or a nitride, it grew no metal, but nothing else either. For 7 precursors, its temperatures of decomposition were a mean 219 K from the published ones (42% of the absolute temperature; +162 K with its sign), or 120 K (23%; +40 K) if their carbon can become graphite, against 85 K for guessing their median. Many of the published ones are only upper bounds, and one is disputed. On the old cases, which are no test of the changes, it grew the metal in 19 of the 24 that did (RPBE in 4, and rev-vdW-DF2 in 2 if every adsorbate crowds every other), and wrongly in 3 of the 11 that didn't. It was off by 78 K (16%; +58 K) in 18 lowest reported temperatures of growth, against 47 K for guessing, and by 267 K (50%; +255 K) in 8 of decomposition, or 126 K (24%; +37 K) with graphite, against 86 K. Temperatures outside 50 to 650 °C count as those ends, and without graphite 9 of the 15 precursors didn't decompose below 650 °C. Most of the processes that grew the metal burn the ligands of Ru, Rh or Ir, and none confirms the model's growth from a chloride, or of a silicide or an aluminide.", "The model also missed our pass mark on published processes for Co, Cu, Ni, Pt, W and four nitrides, with no silicide or aluminide among them. They were listed beforehand, but the model was then changed after runs on closely related cycles, and a few weren't calculated. In rev-vdW-DF2 it grew the metal in 13 of 15 that did (7 if every adsorbate crowds every other, and 4 in RPBE), though two of those were only a Cu precursor's own decomposition. The count stayed at 13 until more of nitrogen's steps were added, which made it 14, but that came after these results had been seen, so the gain is no test. It grew the metal in just 2 of 12 more that had been set aside as poorer tests. It grew a conducting nitride in 2 of 10 that did, and only from 450 °C. Of 28 that gave an oxide, another nitride or nothing, it wrongly grew the conductor in 11 (4 with that crowding), and nothing in 14. With O₂ or O₃ as the only co-reactant, all 12 processes of Co, Cu, Ni and W really gave oxides, but it gave the metal in 7. It was off by a mean 122 K (23% of the absolute temperature; +89 K with its sign) in 11 lowest reported temperatures of growth, most of all on the nitrides, against 79 K for guessing their median. In 11 temperatures of decomposition, many only bounds and none on Cu or Ni, it was off by 264 K (51%; +264 K), or 135 K (26%; +84 K) with graphite, against 66 K. Those figures count as 650 °C the 2 that didn't grow below that, and the 7 that didn't decompose (1 with graphite).", "Against the tabulated enthalpies of 26 whole reactions of 12 precursors (halides, carbonyls and RuO₄), for each molecule of precursor, the mean absolute error was 1.57 eV (47% of the mean size) in rev-vdW-DF2, 1.59 (47%) in r²SCAN+rVV10, 1.94 (57%) in optB88-vdW and 1.76 (52%) in RPBE. Every one was too far uphill in every method, so the methods' spread doesn't show this error. VASP repeated three of them in all but RPBE, and was a further 0.05 to 0.36 eV uphill (2% to 13% of the error). In rev-vdW-DF2, 93 differences between them of over 0.3 eV (5.1 on average) were 15% off, and 95% had the right sign. So rev-vdW-DF2 missed our pass mark (0.5 eV and 15%). For 3 that burn two precursors' ligands, the mean absolute error was 5.53 eV (8.9% of the mean size) in rev-vdW-DF2, 4.46 (7.1%) in r²SCAN+rVV10, 5.67 (9.1%) in optB88-vdW and 4.88 (7.8%) in RPBE. So rev-vdW-DF2 missed our pass mark (the same).", "Against 15 barriers of small molecules on Ru, Rh, Ir and NiAl, derived from measurements (three are those of functionals that match molecular beams, one of them RPBE), the mean absolute error was 0.41 eV (46% of the mean size) in rev-vdW-DF2, 0.50 (55%) in r²SCAN+rVV10, 0.35 (39%) in optB88-vdW and 0.16 (18%) in RPBE. On average rev-vdW-DF2 put the 7 from the gas 0.56 eV (77%) too low, the 5 splittings on the surface 0.29 eV (31%) too low and the 3 recombinations 0.28 eV (22%) too high. In rev-vdW-DF2, 29 differences between them of over 0.2 eV (0.87 on average) were 58% off, and 86% had the right sign. So rev-vdW-DF2 missed our pass mark (0.2 eV and 25%, with differences under 50% off and 85% right in sign). RPBE met it. Trends between faces are barely tested. No measured case had a halogen, a precursor or a large ligand, or was on Mo or a silicide.", "Against 9 binding energies of H, O and small molecules on Ru, Rh and Ir, derived from measurements, the mean absolute error was 0.33 eV (29% of the mean size) in rev-vdW-DF2, 0.49 (43%) in r²SCAN+rVV10, 0.33 (29%) in optB88-vdW and 0.29 (25%) in RPBE. In rev-vdW-DF2, all of them were too strong. RPBE's error is mostly that of NH₃ and two alkanes, which it binds too weakly or not at all. In rev-vdW-DF2, 7 differences between them of over 0.2 eV (0.61 on average) were 25% off, and 100% had the right sign. So rev-vdW-DF2 missed our pass mark (0.2 eV and 25%, with differences under 50% off and 85% right in sign). Trends between faces are barely tested. No measured case had a halogen, a precursor or a large ligand, or was on Mo or a compound."], "this_network": {"fragments": 59, "steps": {"with a saddle": 81, "with an estimated top": 2}, "layers": 11}, "how_steps_are_given": "Each functional's list is the reaction energy and the barrier (electronic, in eV), and log10 of the rate constant per second at 200, 300 and 400 °C. All are for the bare face, and count from reactants that lie apart, so crowding changes them. A rate is the constant times each reactant's coverage, and a landing's is for one site at its dose's pressure. The bonds and the prefactor are rev-vdW-DF2's, and the prefactor goes with the electronic barrier at 300 °C. The lists of fastest steps rank only scissions, chosen transfers and desorption, and not additions or most other reverse steps, which may be faster.", "cycle": {"simulation": "rev-vdW-DF2's at 400 °C", "outcome": "self-limited growth, with solid WC favoured", "its last cycle's balance for each W atom, to two figures, without traces but with side reactions, which an endless supply of gas can make huge": "W(C6H6)2(g) + 7.3 H2O(g) → W(s) + 0.97 C6H6(g) + 1.1 CO2(g) + 5.1 CO(g) + 10 H2(g)", "route": "One closed route along that cycle's net flows, for one unit of W. Others run beside it, so its net reaction needn't be the balance.", "net": {"reaction": "W(C6H6)2(g) + 6 H2O(g) → W(s) + C6H6(g) + 6 CO(g) + 9 H2(g)", "electronic energy, and free energy at 200, 300 and 400 °C with each gas at 1 bar, in eV": {"rev-vdW-DF2": [7.65, -0.08, -1.29, -2.52], "r²SCAN+rVV10": [8.58, 0.84, -0.37, -1.6], "optB88-vdW": [6.91, -0.83, -2.04, -3.27], "RPBE": [6.43, -1.3, -2.51, -3.75]}, "agreement": "The functionals agree on the sign at 300 °C, where they differ by up to 2.14 eV, or 138% of its mean size.", "by_other_methods": {"about": "Enthalpy at 298 K, partly from measurement. The gases and the solid's free atoms are in each method, in Gaussians, with rev-vdW-DF2's vibrations. The atoms condense by their elements' measured enthalpies of sublimation (CRC Handbook, 2000), and a compound forms from its elements in rev-vdW-DF2. It has no spin–orbit coupling, whose lowering of a heavy atom would put deposition further downhill. No rate or simulation uses it. Against the tabulated enthalpies of 12 reductions of gaseous halides and oxides by H₂, the mean absolute error was 0.46 eV (20% of the mean size) in ωB97M-V, 0.55 (23%) in ωB97M(2) and 0.35 (15%) in CCSD(T). So ωB97M-V missed our pass mark (0.5 eV and 15%). On the 26 reactions by which the slabs' methods were checked, the mean absolute error was 0.72 eV (21% of the mean size) in ωB97M-V, 0.85 (25%) in ωB97M(2) and 0.32 (9.4%) in CCSD(T). On the 3 that burn ligands, the mean absolute error was 1.68 eV (2.7% of the mean size) in ωB97M-V, 1.68 (2.7%) in ωB97M(2) and 0.32 (2.1%) in CCSD(T) (on the 1 that gave a value). No scored case had Rh or Ir.", "enthalpy_at_25_°C_eV": {"CCSD(T)": 5.0, "ωB97M-V": 4.68, "ωB97M(2)": 5.62}}}, "doses": [{"dose": "W(C6H6)2", "sum": "W(C6H6)2(g) → W(s) + C6H6(g) + 3 H2(g) + 3 C2*", "steps": [{"step": "W(C6H6)2(g) → W(C6H6)2*", "rev-vdW-DF2": [-1.89, 0.0, 3.6, 3.6, 3.6], "r²SCAN+rVV10": [-2.2, 0.0, 3.6, 3.6, 3.6], "optB88-vdW": [-1.69, 0.0, 3.6, 3.6, 3.6], "RPBE": [-0.03, 0.0, 1.2, 1.1, 1.2]}, {"step": "W(C6H6)2* → W(cyclo[CCHCHCHCHCH])(C6H6)* + H*", "rev-vdW-DF2": [-4.67, 0.62, 7.3, 8.2, 8.9], "r²SCAN+rVV10": [-5.17, 0.58, 7.7, 8.6, 9.2], "optB88-vdW": [-4.54, 0.68, 6.7, 7.7, 8.4], "RPBE": [-3.76, 0.66, 7.0, 7.9, 8.6], "bonds_at_the_saddle": "C–H 1.58 Å", "log10_prefactor": 13.7}, {"step": "W(cyclo[CCHCHCHCHCH])(C6H6)* → W(C6H6)* + cyclo[CCHCHCHCHCH]*", "rev-vdW-DF2": [0.29, 0.99, 2.4, 4.4, 5.8], "r²SCAN+rVV10": [0.24, 1.16, 0.7, 3.0, 4.6], "optB88-vdW": [0.33, 0.84, 4.1, 5.8, 7.0], "RPBE": [0.33, 0.49, 7.8, 8.9, 9.6], "bonds_at_the_saddle": "W–C 3.14 Å", "log10_prefactor": 13.2}, {"step": "W(C6H6)* → W* + C6H6*", "rev-vdW-DF2": [-0.04, 0.43, 8.0, 8.9, 9.5], "r²SCAN+rVV10": [-0.08, 0.52, 6.9, 8.0, 8.8], "optB88-vdW": [-0.1, 0.33, 9.0, 9.7, 10.2], "RPBE": [-0.19, 0.36, 8.7, 9.5, 10.0], "bonds_at_the_saddle": "W–C 3.37 Å", "log10_prefactor": 12.6}, {"step": "C6H6* → C6H6(g)", "rev-vdW-DF2": [2.53, 2.53, -10.4, -5.7, -2.4], "r²SCAN+rVV10": [2.95, 2.95, -14.9, -9.3, -5.5], "optB88-vdW": [2.29, 2.29, -7.8, -3.5, -0.6], "RPBE": [0.97, 0.97, 6.2, 8.0, 9.3], "log10_prefactor": 16.6}, {"step": "cyclo[CCHCHCHCHCH]* → CHCHCHCHCCH*", "rev-vdW-DF2": [-1.36, 0.68, 6.4, 7.5, 8.3], "r²SCAN+rVV10": [-1.63, 0.62, 7.0, 8.0, 8.8], "optB88-vdW": [-1.19, 0.76, 5.5, 6.8, 7.7], "RPBE": [-1.3, 0.73, 5.8, 7.0, 7.9], "bonds_at_the_saddle": "C–C 1.99 Å", "log10_prefactor": 13.5}, {"step": "CHCHCHCHCCH* → CHCCHCHCCH* + H*", "rev-vdW-DF2": [-1.1, 0.47, 8.9, 9.7, 10.2], "r²SCAN+rVV10": [-1.24, 0.48, 8.9, 9.7, 10.2], "optB88-vdW": [-1.13, 0.5, 8.7, 9.5, 10.0], "RPBE": [-1.23, 0.54, 8.2, 9.1, 9.8], "bonds_at_the_saddle": "C–H 1.46 Å", "log10_prefactor": 13.9}, {"step": "CHCCHCHCCH* → CHCCHCHC* + CH*", "rev-vdW-DF2": [-0.09, 1.0, 3.0, 4.8, 6.1], "r²SCAN+rVV10": [-0.24, 0.99, 3.1, 4.9, 6.2], "optB88-vdW": [-0.05, 1.05, 2.4, 4.3, 5.7], "RPBE": [-0.01, 1.13, 1.5, 3.6, 5.0], "bonds_at_the_saddle": "C–C 2.05 Å", "log10_prefactor": 13.6}, {"step": "CHCCHCHC* → CCHCHC* + CH*", "rev-vdW-DF2": [-0.34, 0.93, 4.2, 5.8, 7.0], "r²SCAN+rVV10": [-0.53, 0.94, 4.1, 5.8, 6.9], "optB88-vdW": [-0.33, 0.95, 4.0, 5.7, 6.9], "RPBE": [-0.42, 0.95, 4.0, 5.7, 6.9], "bonds_at_the_saddle": "C–C 2.03 Å", "log10_prefactor": 14.0}, {"step": "CCHCHC* → CCHCC* + H*", "rev-vdW-DF2": [-0.03, 0.98, 3.6, 5.2, 6.4], "r²SCAN+rVV10": [-0.11, 1.03, 3.1, 4.8, 6.0], "optB88-vdW": [0.05, 1.07, 2.7, 4.5, 5.7], "RPBE": [0.05, 1.08, 2.6, 4.4, 5.6], "bonds_at_the_saddle": "C–H 1.41 Å", "log10_prefactor": 13.9}, {"step": "CCHCC* → CHC* + C2*", "rev-vdW-DF2": [-1.31, 0.26, 10.4, 10.8, 11.1], "r²SCAN+rVV10": [-1.62, 0.16, 11.5, 11.7, 11.9], "optB88-vdW": [-1.29, 0.31, 9.8, 10.4, 10.7], "RPBE": [-1.33, 0.33, 9.7, 10.2, 10.6], "bonds_at_the_saddle": "C–C 1.80 Å", "log10_prefactor": 13.1}, {"step": "CHC* → C2* + H*", "rev-vdW-DF2": [-0.15, 1.0, 3.8, 5.5, 6.7], "r²SCAN+rVV10": [-0.28, 1.04, 3.5, 5.2, 6.4], "optB88-vdW": [-0.13, 1.04, 3.5, 5.2, 6.4], "RPBE": [-0.12, 1.08, 3.0, 4.9, 6.1], "bonds_at_the_saddle": "C–H 1.61 Å", "log10_prefactor": 14.3}, {"step": "CH* → C* + H*", "times": "2", "rev-vdW-DF2": [0.11, 1.28, 0.6, 2.8, 4.4], "r²SCAN+rVV10": [0.01, 1.27, 0.7, 2.9, 4.4], "optB88-vdW": [0.17, 1.33, 0.1, 2.3, 4.0], "RPBE": [0.25, 1.32, 0.2, 2.5, 4.1], "bonds_at_the_saddle": "C–H 1.58 Å", "log10_prefactor": 14.1}, {"step": "2 C* → C2*", "rev-vdW-DF2": [-0.17, 1.71, -4.8, -1.7, 0.5], "r²SCAN+rVV10": [-0.07, 1.87, -6.5, -3.1, -0.7], "optB88-vdW": [-0.24, 1.65, -4.1, -1.1, 1.0], "RPBE": [-0.37, 1.5, -2.5, 0.2, 2.2], "bonds_at_the_saddle": "C–C 2.04 Å", "log10_prefactor": 13.4}, {"step": "2 H* → H2*", "times": "3", "rev-vdW-DF2": [1.03, 1.07, 2.5, 4.6, 6.0], "r²SCAN+rVV10": [1.21, 1.23, 0.6, 3.0, 4.8], "optB88-vdW": [1.0, 1.05, 2.8, 4.7, 6.1], "RPBE": [1.01, 1.06, 2.7, 4.7, 6.1], "bonds_at_the_saddle": "H–H 1.05 Å", "log10_prefactor": 14.0}, {"step": "H2* → H2(g)", "times": "3", "rev-vdW-DF2": [0.43, 0.43, 10.3, 11.0, 11.5], "r²SCAN+rVV10": [0.58, 0.58, 8.8, 9.7, 10.4], "optB88-vdW": [0.37, 0.37, 11.0, 11.5, 11.9], "RPBE": [0.25, 0.25, 12.2, 12.6, 12.8], "log10_prefactor": 14.8}, {"step": "W* → W(s)", "reaction_energy_eV": {"rev-vdW-DF2": -1.3, "r²SCAN+rVV10": -1.36, "optB88-vdW": -1.22, "RPBE": -1.2}}]}, {"dose": "H2O", "sum": "6 H2O(g) + 3 C2* → 6 CO(g) + 6 H2(g)", "steps": [{"step": "H2O(g) → H2O*", "times": "6", "rev-vdW-DF2": [-0.72, 0.0, 5.3, 5.2, 5.2], "r²SCAN+rVV10": [-0.86, 0.0, 5.3, 5.2, 5.2], "optB88-vdW": [-0.72, 0.0, 5.3, 5.2, 5.2], "RPBE": [-0.33, 0.0, 5.3, 5.2, 5.2]}, {"step": "C2* → 2 C*", "times": "3", "rev-vdW-DF2": [0.17, 1.89, -6.3, -2.8, -0.4], "r²SCAN+rVV10": [0.07, 1.94, -6.9, -3.3, -0.8], "optB88-vdW": [0.24, 1.89, -6.3, -2.8, -0.4], "RPBE": [0.37, 1.86, -6.0, -2.6, -0.2], "bonds_at_the_saddle": "C–C 2.04 Å", "log10_prefactor": 13.8}, {"step": "H2O* → OH* + H*", "times": "6", "rev-vdW-DF2": [-1.32, 0.46, 9.2, 9.7, 10.1], "r²SCAN+rVV10": [-1.53, 0.44, 9.3, 9.8, 10.2], "optB88-vdW": [-1.3, 0.5, 8.7, 9.3, 9.8], "RPBE": [-1.08, 0.61, 7.5, 8.4, 8.9], "bonds_at_the_saddle": "O–H 1.18 Å", "log10_prefactor": 13.7}, {"step": "OH* → H* + O*", "times": "6", "rev-vdW-DF2": [-1.28, 0.54, 9.1, 9.9, 10.4], "r²SCAN+rVV10": [-1.41, 0.55, 8.9, 9.7, 10.2], "optB88-vdW": [-1.27, 0.59, 8.6, 9.4, 10.0], "RPBE": [-1.29, 0.49, 9.5, 10.2, 10.7], "bonds_at_the_saddle": "O–H 1.16 Å", "log10_prefactor": 14.6}, {"step": "C* + O* → CO*", "times": "6", "rev-vdW-DF2": [1.85, 2.49, -13.0, -8.4, -5.2], "r²SCAN+rVV10": [2.06, 2.76, -15.9, -10.8, -7.2], "optB88-vdW": [1.81, 2.45, -12.6, -8.0, -4.9], "RPBE": [1.53, 2.36, -11.6, -7.2, -4.2], "bonds_at_the_saddle": "C–O 1.88 Å", "log10_prefactor": 13.5}, {"step": "CO* → CO(g)", "times": "6", "rev-vdW-DF2": [2.05, 2.05, -5.1, -1.4, 1.2], "r²SCAN+rVV10": [2.33, 2.33, -8.1, -3.9, -1.0], "optB88-vdW": [1.95, 1.95, -4.0, -0.5, 1.9], "RPBE": [1.52, 1.52, 0.5, 3.2, 5.1], "log10_prefactor": 16.6}, {"step": "2 H* → H2*", "times": "6", "values": "as above"}, {"step": "H2* → H2(g)", "times": "6", "values": "as above"}]}]}, "competing_reactions": {"fastest_steps_of_each_reactant_and_ligand": {"W(C6H6)2*": [{"step": "W(C6H6)2* → W(cyclo[CCHCHCHCHCH])(C6H6)* + H*", "values": "as above"}, {"step": "W(C6H6)2* → W(C6H6)* + C6H6*", "note": "Its top isn't a converged saddle, but is held where a learned potential's was.", "rev-vdW-DF2": [-4.34, 2.4, 4.0, 5.1], "r²SCAN+rVV10": [-4.84, 0.85, 3.0, 4.5, 5.5], "optB88-vdW": [-4.17, 0.89, 2.6, 4.1, 5.2], "RPBE": [-3.4, 0.77, 3.9, 5.2, 6.2], "log10_prefactor": 12.0}, {"step": "W(C6H6)2* → W(C6H6)2(g)", "rev-vdW-DF2": [1.89, 1.89, -4.3, -0.8, 1.7], "r²SCAN+rVV10": [2.2, 2.2, -7.7, -3.6, -0.7], "optB88-vdW": [1.69, 1.69, -2.2, 1.0, 3.2], "RPBE": [0.03, 0.03, 13.0, 13.1, 13.1], "log10_prefactor": 15.8}], "H2O*": [{"step": "H2O* → OH* + H*", "values": "as above"}, {"step": "H2O* + O* → 2 OH*", "rev-vdW-DF2": [-0.03, 0.37, 9.1, 9.6, 9.9], "r²SCAN+rVV10": [-0.12, 0.33, 9.4, 9.9, 10.2], "optB88-vdW": [-0.03, 0.39, 8.8, 9.4, 9.7], "RPBE": [0.22, 0.57, 6.9, 7.8, 8.4], "bonds_at_the_saddle": "O–H 1.19 Å, H–O 1.23 Å", "log10_prefactor": 12.8}, {"step": "H2O* → H2O(g)", "rev-vdW-DF2": [0.72, 0.72, 8.2, 9.3, 10.1], "r²SCAN+rVV10": [0.86, 0.86, 6.7, 8.2, 9.1], "optB88-vdW": [0.72, 0.72, 8.2, 9.4, 10.1], "RPBE": [0.33, 0.33, 12.4, 12.8, 13.1], "log10_prefactor": 15.7}], "C6H6*": [{"step": "C6H6* → cyclo[CCHCHCHCHCH]* + H*", "rev-vdW-DF2": [-0.04, 0.84, 5.8, 7.1, 8.1], "r²SCAN+rVV10": [-0.09, 5.1, 6.5, 7.6], "optB88-vdW": [-0.04, 0.87, 5.5, 6.9, 7.9], "RPBE": [-0.03, 0.89, 5.3, 6.7, 7.7], "bonds_at_the_saddle": "C–H 1.68 Å", "log10_prefactor": 14.5}, {"step": "C6H6* → CHCHCHCHCHCH*", "rev-vdW-DF2": [-0.45, 0.97, 3.1, 4.8, 6.0], "r²SCAN+rVV10": [-0.64, 0.99, 2.8, 4.6, 5.8], "optB88-vdW": [-0.32, 1.0, 2.7, 4.5, 5.7], "RPBE": [-0.34, 1.0, 2.7, 4.4, 5.7], "bonds_at_the_saddle": "C–C 1.96 Å", "log10_prefactor": 13.3}, {"step": "C6H6* → C6H6(g)", "values": "as above"}]}, "the_precursor_alone": {"about": "One dose and purge of the precursor on the clean face at 400 °C, in rev-vdW-DF2's simulation.", "gases_given_off_less_taken_up_per_nm2": {"H2(g)": 7.0, "W(C6H6)2(g)": -1.5, "C6H6(g)": 0.73}, "left_on_each_nm2": {"C2*": 7.0}, "one_of_its_routes": "W(C6H6)2(g) → W(s) + C6H6(g) + 3 H2(g) + 3 C2*", "steps": [{"step": "W(C6H6)2(g) → W(C6H6)2*", "values": "as above"}, {"step": "W(C6H6)2* → W(cyclo[CCHCHCHCHCH])(C6H6)* + H*", "values": "as above"}, {"step": "W(cyclo[CCHCHCHCHCH])(C6H6)* → W(C6H6)* + cyclo[CCHCHCHCHCH]*", "values": "as above"}, {"step": "W(C6H6)* → W* + C6H6*", "values": "as above"}, {"step": "C6H6* → C6H6(g)", "values": "as above"}, {"step": "cyclo[CCHCHCHCHCH]* → CHCHCHCHCCH*", "values": "as above"}, {"step": "CHCHCHCHCCH* → CHCCHCHCCH* + H*", "values": "as above"}, {"step": "CHCCHCHCCH* → CHCCHCHC* + CH*", "values": "as above"}, {"step": "CHCCHCHC* → CCHCHC* + CH*", "values": "as above"}, {"step": "CCHCHC* → CCHCC* + H*", "values": "as above"}, {"step": "CCHCC* → CHC* + C2*", "values": "as above"}, {"step": "CHC* → C2* + H*", "values": "as above"}, {"step": "CH* → C* + H*", "times": "2", "values": "as above"}, {"step": "2 C* → C2*", "values": "as above"}, {"step": "2 H* → H2*", "times": "3", "values": "as above"}, {"step": "H2* → H2(g)", "times": "3", "values": "as above"}, {"step": "W* → W(s)", "values": "as above"}]}, "by_thermodynamics": {"about": "Each reactant's most favourable overall reaction by itself or with the film, whatever its rate, among the calculated solids and this network's gases, by rev-vdW-DF2's free energy at 300 °C.", "W(C6H6)2": {"reaction": "11 W(s) + W(C6H6)2(g) → 12 WC(s) + 6 H2(g)", "electronic energy, and free energy at 200, 300 and 400 °C with each gas at 1 bar, in eV": {"rev-vdW-DF2": [-8.59, -12.39, -12.88, -13.36], "r²SCAN+rVV10": [-8.09, -11.89, -12.38, -12.86], "optB88-vdW": [-8.11, -11.91, -12.4, -12.88], "RPBE": [-4.4, -8.21, -8.69, -9.18]}, "agreement": "The functionals agree on the sign at 300 °C, where they differ by up to 4.19 eV, or 36% of its mean size."}, "H2O": {"reaction": "0.3617 W(s) + H2O(g) → 0.02128 W17O47(s) + H2(g)", "electronic energy, and free energy at 200, 300 and 400 °C with each gas at 1 bar, in eV": {"rev-vdW-DF2": [-0.67, -0.65, -0.61, -0.58], "r²SCAN+rVV10": [-0.68, -0.66, -0.62, -0.59], "optB88-vdW": [-0.85, -0.83, -0.79, -0.76], "RPBE": [-0.35, -0.33, -0.29, -0.26]}, "agreement": "The functionals agree on the sign at 300 °C, where they differ by up to 0.50 eV, or 87% of its mean size."}}, "decomposition_in_the_gas": {"method": "Single points in Gaussian bases in our DFT code, on PBE0-D3(BJ) structures, for the single steps that a search with the learned potential OrbMol-v2 found likeliest. Saddles have transition-state theory's rates, and bonds that break without one a ceiling, from rejoining at every collision. The rates are for 10 Pa of the vapour in 100 Pa of N2, and are forward ones alone, so less is lost where the products rejoin. Surfaces, chains and routes of several steps aren't counted, and can be far faster. Against 5 measured rates of silanes' and aluminium alkyls' eliminations at high pressure, the rates were off by a mean factor of 18.1 in ωB97M-V, 19.8 in PBE0-D3(BJ) and 86.0 in r²SCAN-D4. As free-energy barriers, in ωB97M-V, 8 differences between them of over 0.2 eV (0.68 on average) were 29% off, and 100% had the right sign. So ωB97M-V missed our pass mark (tenfold, with differences under 50% off and 85% right in sign). No transition metal's rate was checked, nor the slowing at low pressure. These rates aren't in the simulation.", "W(C6H6)2": {"fastest_at_400_°C": "W(C6H6)2 → W(C6H6) + C6H6", "log10 of a ceiling on the calculated channels' forward rate per second at 200, 300 and 400 °C": {"ωB97M-V": [-22.9, -15.5, -10.2], "PBE0-D3(BJ)": [-22.8, -15.4, -10.2], "r²SCAN-D4": [-22.5, -15.1, -10.0], "ωB97M(2)": [-27.0, -18.9, -13.1]}}, "H2O": {"fastest_at_400_°C": "H2O → OH + H", "log10 of a ceiling on the calculated channels' forward rate per second at 200, 300 and 400 °C": {"ωB97M-V": [-45.4, -36.0, -29.4], "PBE0-D3(BJ)": [-44.1, -35.0, -28.5], "r²SCAN-D4": [-44.1, -34.9, -28.5], "ωB97M(2)": [-45.7, -36.3, -29.6], "CCSD(T)": [-45.7, -36.3, -29.6]}}}}, "simulated_growth": {"about": "Simulated every 25 °C. Growth is the metal's atoms a nm² in the last cycle, and counts from 0.15. It's unlimited, as in chemical vapour deposition, if it's over 30 or if a dose of the precursor by itself still deposits over a quarter as much after 200 to 1,900 s of it, on the shared steps, which lack any traps or routes that this cycle's add. That deposit may then still be changing, by tenfold or more. What one reactant deposits otherwise is named at about that share, and etching is a net loss of the metal. Such rates assume an endless supply of gas. Self-limited growth needn't be saturated, since the cycle may clear the residues that stop a reactant by itself. A window is where growth is self-limited, the metal's share of the deposit is within 9 at.% of the film's, the precursor doesn't go on depositing with its residues, and no foreign solid is named. One is named only if it's favoured at the end of every dose (in unlimited growth, of the precursor's), among the elements and the incomplete set of compounds, nearly all binary, that were calculated. The face also has to hold over one atom a nm² of each of its foreign elements, even if only in whole ligands, so a solid may be favoured within a window too. Of several, the one that gains most for each of its atoms is named, though another may be more stable. All four functionals put every checked deposition from a halide, a carbonyl or RuO4 too far uphill, by about half of its enthalpy's mean size, so a lack of growth, or etching, may be false even where they agree.", "doubt": "The precursor's carbon has no sink in the model's main runs, so any that stays shuts the face, and limits the growth by assumption. A lack of deposition by the precursor alone, or a window's upper end, is therefore no sign that it's stable. In the other limit, if its carbon can also become graphite with no barrier, which may be too easy, the precursor alone first goes on depositing at 200 °C in rev-vdW-DF2. Only bare C atoms and chains become graphite, so any other fragments can jam the face, and delay that by over 100 K. Near or below the simulated amounts of O*, DFT's layers rebuild the face or react, so their saturation is unsure, and a real face may go on reacting.", "rev-vdW-DF2": {"outcomes": {"50 to 150 °C": "no growth of W, with solid WC favoured", "175 to 200 °C": "no growth of W, with solid C favoured", "225 °C": "no growth of W, with solid WC favoured", "250 °C": "no growth of W, with solid C favoured", "275 to 350 °C": "no growth of W, with solid WC favoured", "375 to 425 °C": "self-limited growth, with solid WC favoured", "450 to 650 °C": "self-limited growth"}, "°C": [100, 150, 200, 250, 300, 350, 400], "W in a cycle": [0, 0, 0, 0, 0.0072, 0.058, 0.45], "W from the precursor alone, with no sink for its carbon": [0, 0, 0, 0, 0, 0, 0], "W from the precursor alone, if its residues can form solids, and its carbon graphite, with no barrier": [0, 0, 3.9, 260, 720, 500, 290], "C left in broken ligands by its first dose": [8.3, 8.3, 8.3, 15, 14, 14, 14], "at_350_°C_where_the_cycles_give_no_growth": {"left_on_each_nm2": {"O*": 14, "C2*": 6.8, "C*": 0.057}, "most_limiting_step": "C2* + O* → CCO*, in the dose and purge of H2O. Its barrier on the bare face is 2.89 eV. Made ten times faster both ways, it raises the growth a few cycles later from 0.058 to 0.14, the most of 21 tried that pile up no residue. Over the last 20 of 200 more cycles the mean growth is 0.14 with that haste, and 0.058 without."}}, "r²SCAN+rVV10": {"outcomes": {"50 °C": "no growth of W, with solid WO2 favoured", "75 °C": "no growth of W, with solid W17O47 favoured", "100 °C": "no growth of W, with solid WC favoured", "125 to 150 °C": "no growth of W, with solid W17O47 favoured", "175 to 225 °C": "no growth of W, with solid C favoured", "250 to 325 °C": "no growth of W, with solid W17O47 favoured", "350 to 425 °C": "no growth of W, with solid WC favoured", "450 to 475 °C": "self-limited growth, with solid WC favoured", "500 to 650 °C": "self-limited growth"}, "°C": [100, 150, 200, 250, 300, 350, 400], "W in a cycle": [0, 0, 0, 0, 0, 0.0073, 0.049], "W from the precursor alone, with no sink for its carbon": [0, 0, 0, 0.021, 0, 0, 0], "W from the precursor alone, if its residues can form solids, and its carbon graphite, with no barrier": [0, 0, 0.024, 1.6, 90, 140, 100], "C left in broken ligands by its first dose": [8.3, 8.3, 8.3, 12, 13, 14, 14], "at_400_°C_where_the_cycles_give_no_growth": {"left_on_each_nm2": {"O*": 14, "C2*": 6.8}, "most_limiting_step": "C2* + O* → CCO*, in the dose and purge of H2O. Its barrier on the bare face is 3.20 eV. Made ten times faster both ways, it raises the growth a few cycles later from 0.049 to 0.12, the most of 22 tried that pile up no residue. Over the last 20 of 200 more cycles the mean growth is 0.12 with that haste, and 0.049 without."}}, "optB88-vdW": {"outcomes": {"50 to 100 °C": "no growth of W, with solid WC favoured", "125 to 200 °C": "no growth of W, with solid C favoured", "225 to 275 °C": "no growth of W, with solid W17O47 favoured", "300 to 350 °C": "no growth of W, with solid WC favoured", "375 to 400 °C": "self-limited growth, with solid WC favoured", "425 to 650 °C": "self-limited growth"}, "°C": [100, 150, 200, 250, 300, 350, 400], "W in a cycle": [0, 0, 0, 0, 0.0096, 0.1, 0.82], "W from the precursor alone, with no sink for its carbon": [0, 0, 0, 0, 0, 0, 0], "W from the precursor alone, if its residues can form solids, and its carbon graphite, with no barrier": [0, 1.4, 15, 140, 180, 120, 79], "C left in broken ligands by its first dose": [8.3, 14, 14, 14, 13, 13, 13], "at_350_°C_where_the_cycles_give_no_growth": {"left_on_each_nm2": {"O*": 14, "C2*": 6.5, "C*": 0.12}, "most_limiting_step": "C2* → 2 C*, in the dose and purge of H2O. Its barrier on the bare face is 1.89 eV. Made ten times faster both ways, it raises the growth a few cycles later from 0.1 to 0.19, the most of 22 tried that pile up no residue. Over the last 20 of 200 more cycles the mean growth is 0.19 with that haste, and 0.1 without."}}, "RPBE": {"outcomes": {"50 to 625 °C": "no growth of W", "650 °C": "self-limited growth"}, "°C": [100, 150, 200, 250, 300, 350, 400], "W in a cycle": [0, 0, 0, 0, 0, 0.0057, 0.013], "W from the precursor alone, with no sink for its carbon": [0, 0, 0, 0, 0, 0, 0.0057], "W from the precursor alone, if its residues can form solids, and its carbon graphite, with no barrier": [0, 0, 0, 0, 0, 0, 0.0057], "C left in broken ligands by its first dose": [0, 0, 0, 0.0078, 0.019, 0.04, 0.078], "at_400_°C_where_the_cycles_give_no_growth": {"left_on_each_nm2": {"O*": 14}}}, "rev-vdW-DF2, if every adsorbate crowds every other": {"50 to 75 °C": "no growth of W", "100 to 200 °C": "no growth of W, with solid W17O47 favoured", "225 to 300 °C": "no growth of W, with solid C favoured", "325 to 650 °C": "no growth of W, with solid W17O47 favoured"}}, "one_simulated_cycle": {"about": "Cycle 4 of rev-vdW-DF2's simulation at 400 °C, on each nm². Only the largest amounts are given.", "doses": [{"dose": "W(C6H6)2", "gases_given_off_less_taken_up": {"H2(g)": 1.4, "W(C6H6)2(g)": -0.45, "C6H6(g)": 0.44, "CO(g)": 0.055}, "left_after_its_purge": {"O*": 14, "C2*": 7.0, "C*": 0.068}}, {"dose": "H2O", "gases_given_off_less_taken_up": {"H2O(g)": -3.3, "H2(g)": 3.3, "CO(g)": 2.2, "CO2(g)": 0.52}, "left_after_its_purge": {"O*": 14, "C2*": 5.6, "C*": 0.15}}]}, "simulated_window_up_to_400_°C": {"rev-vdW-DF2": "none", "r²SCAN+rVV10": "none", "optB88-vdW": "none", "RPBE": "none", "agreement": "No functional has one.", "rev-vdW-DF2, if every adsorbate crowds every other": "none", "self-limited growth, without the window's other conditions": {"rev-vdW-DF2": "375 to 400 °C", "r²SCAN+rVV10": "none", "optB88-vdW": "375 to 400 °C", "RPBE": "none"}}}